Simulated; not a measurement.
{"formula": "YAgSe2", "space_group": "P-42_1m", "property": "Seebeck coefficient against doping and temperature", "of": {"carriers": "electrons"}, "method": {"name": "Boltzmann equation at a constant relaxation time, on r²SCAN's bands with spin–orbit coupling", "program": "The DFT code and BoltzTraP2 26.3.1", "known_error": "In our only tests with gaps over 1 eV in r²SCAN, on three oxides and TiCoSb, whose gaps reach 2.2 eV, it fell short of all 14 measured coefficients, typically by a third."}, "notes": ["BoltzTraP2 interpolated the bands from 82 k-points that symmetry leaves distinct, and misses further points near the edges by about 1 meV.", "Each mass is that of one parabolic band with as many electrons and the same conductivity or Seebeck coefficient.", "The values without an axis are for grains of all orientations side by side.", "While one sign of carrier conducts, the coefficient depends on how the relaxation time changes with energy, and not on its length. The second set of values has scattering in proportion to the density of states, which in doped crystals missed measurements by more, nearly always falling short, and sometimes had the wrong sign.", "Doping only moves the Fermi level in the static crystal's bands, which is crude at 10²¹ per cm³. Phonon drag and polarons are left out, and whether the crystal can be so doped or so heated isn't calculated.", "The remaining notes are on the crystal's structure and ground state.", "r²SCAN puts Cu's and Ag's filled d levels too high, so such a compound's gap is typically 0.6 to 1.1 eV too narrow, and can close."], "values": {"net_doping_per_cm3": [1e+18, 1e+19, 1e+20, 1e+21], "seebeck_coefficient_microvolt_per_K": {"300 K": [-377, -190, -64, -51], "600 K": [-482, -289, -137, -96], "900 K": [-573, -379, -214, -132]}, "seebeck_coefficient_with_scattering_by_density_of_states_microvolt_per_K": {"300 K": [-320, -139, -22, 5], "600 K": [-410, -217, -56, 1], "900 K": [-469, -273, -97, -8]}, "seebeck_coefficient_by_axis_microvolt_per_K": {"a": {"300 K": [-372, -184, -55, -55], "600 K": [-468, -275, -119, -99], "900 K": [-552, -358, -194, -134]}, "c": {"300 K": [-386, -199, -75, -48], "600 K": [-501, -308, -156, -94], "900 K": [-597, -402, -234, -130]}}, "conductivity_over_relaxation_time_1e18_per_ohm_m_s": {"300 K": [0.065, 0.63, 5.2, 38], "600 K": [0.057, 0.56, 4.9, 37], "900 K": [0.05, 0.49, 4.5, 35]}, "conductivity_over_relaxation_time_by_axis_1e18_per_ohm_m_s": {"a": {"300 K": [0.06, 0.58, 4.2, 23], "600 K": [0.049, 0.48, 3.8, 23], "900 K": [0.039, 0.39, 3.3, 22]}, "c": {"300 K": [0.076, 0.75, 7.2, 69], "600 K": [0.074, 0.73, 7.2, 66], "900 K": [0.071, 0.71, 6.9, 61]}}, "undoped_seebeck_coefficient_microvolt_per_K": {"900 K": -121}, "undoped_seebeck_coefficient_with_scattering_by_density_of_states_microvolt_per_K": {"900 K": -245}, "undoped_seebeck_coefficient_by_axis_microvolt_per_K": {"a": {"900 K": -1}, "c": {"900 K": -288}}, "undoped_conductivity_over_relaxation_time_1e18_per_ohm_m_s": {"900 K": 0.00081}, "undoped_conductivity_over_relaxation_time_by_axis_1e18_per_ohm_m_s": {"a": {"900 K": 0.00071}, "c": {"900 K": 0.001}}, "undoped_carriers_of_each_sign_per_cm3": {"900 K": 9200000000000000.0}, "fermi_level_above_the_conduction_band_bottom_eV": {"300 K": [-0.05, 0.02, 0.17, 0.45], "600 K": [-0.16, -0.03, 0.14, 0.42], "900 K": [-0.3, -0.12, 0.09, 0.39]}, "conductivity_mass_in_electron_masses": {"300 K": [0.43, 0.44, 0.54, 0.74], "600 K": [0.49, 0.5, 0.57, 0.76], "900 K": [0.56, 0.57, 0.62, 0.8]}, "seebeck_mass_in_electron_masses": {"300 K": [0.4, 0.41, 0.47, 1.7], "600 K": [0.46, 0.47, 0.58, 1.7], "900 K": [0.62, 0.63, 0.78, 1.7]}, "highest_power_factor_over_relaxation_time_1e10_W_per_m_K2_s": {"300 K": 9.7, "600 K": 34, "900 K": 61}, "doping_at_that_power_factor_per_cm3": {"300 K": 1e+21, "600 K": 1e+21, "900 K": 1e+21}, "seebeck_coefficient_at_that_power_factor_microvolt_per_K": {"300 K": -51, "600 K": -96, "900 K": -132}, "with_a_coefficient_of_at_least_100_microvolt_per_K": {"highest_power_factor_over_relaxation_time_1e10_W_per_m_K2_s": {"300 K": 2.5, "600 K": 29}, "doping_at_that_power_factor_per_cm3": {"300 K": 2e+19, "600 K": 8e+20}, "seebeck_coefficient_at_that_power_factor_microvolt_per_K": {"300 K": -135, "600 K": -100}}, "gap_of_these_bands_eV": 1.36}, "structure": {"cell": {"a": 6.781, "c": 4.281}, "sites": [["Ag", "2a", 0, 0, 0], ["Y", "2c", 0, 0.5, 0.2171], ["Se", "4e", 0.2015, 0.7015, 0.7245]], "relaxed_in": "r²SCAN", "starting_structure": "a calculated one from the Alexandria database"}, "ground_state": {"method": "r²SCAN", "program": "dft", "energy_above_hull_meV_per_atom": 0, "magnetic_order": "none"}, "notes_on_the_results": {"notes": ["The bands have a gap of 1.36 eV, against a gap of 1.36 eV without spin–orbit coupling.", "Within 0.3 eV of their bottom, the conduction bands have minima at Γ (one valley).", "The undoped values hang on the gap, and the coefficient above all on the assumption that electrons and holes have the same relaxation time. At 900 K they hold only for a perfect crystal, since a real one's defects can outnumber so few carriers. At 300 and 600 K the gap is too wide for the sums to give them.", "The highest power factor is sought among the dopings of 10¹⁷ to 10²¹ per cm³ that give the coefficient the carriers' own sign, and leave the Fermi level within 0.5 eV of the gap. At 300, 600 and 900 K it is still rising at one of those limits. At 300 and 600 K its coefficient is under 100 μV/K in size, so the carriers' own conduction of heat would leave a poor thermoelectric."]}, "run_times": {"this_property": ["r²SCAN+SOC single point with band energies, 3 runs (8 atoms, 48 k-points): from 7 s (bands at 20 k-points) to 14 s (bands at 57 k-points) on 16 vCPUs (AMD EPYC), summing to 31 s.", "BoltzTraP2, band interpolation and Boltzmann transport (8 atoms, 14 bands, 82 irreducible k-points): 4 s on 4 vCPUs (Intel Xeon).", "BoltzTraP2, band interpolation and search for valleys (8 atoms, 14 bands, 82 irreducible k-points): 2 s on 4 vCPUs (Intel Xeon).", "Together these used 8.7 vCPU-minutes."]}}